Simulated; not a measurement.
{"formula": "BaSrPd2In2", "space_group": "P-3m1", "property": "optical response and colour of a metal", "method": {"name": "r²SCAN", "program": "dft", "known_error": "In our tests on 21 metals, its reflectance near 633 nm missed the measured one by 4 percentage points in the median, but by 19 to 28 in copper, TiN and AuAl₂, and in an earlier test by 38 in VN."}, "notes": ["The spectrum is that of independent particles, without local fields or spin–orbit coupling. The free electrons' damping isn't calculated, but taken as 0.1 eV. The transitions between bands are smeared by 0.1 eV, and their lifetimes, which would smooth peaks and dips, are left out.", "A reflectance is a flat surface's at normal incidence, and the colour is that of its mirror reflection in daylight. They and ε are means over polarisations. The film is free-standing and has that mean ε, and the sunlight is AM1.5G. The sphere is far smaller than the wavelength, and a value for a range is a mean over photon energy.", "The lowest plasmon is taken as the first energy at which ε₁ rises through zero with an ε₂ under 2, or under 5 if that zero is sharp. The strongest peak of energy loss can lie far higher. Over 8 eV ε₁ often grazes zero, so the plasmon can be many eV wide, and another zero could have counted. Its energy hasn't been tested against measurement."], "values": {"unscreened_plasma_energy_of_free_electrons_eV": 4.48, "least_unscreened_plasma_energy_over_polarisations_eV": 2.56, "polarisation_of_plasmon_and_onset": "across c", "lowest_plasmon_eV": 9.57, "interband_onset_eV": null, "reflectance_percent": {"450 nm": 40, "550 nm": 65, "633 nm": 66, "650 nm": 66}, "permittivity_at_633_nm": {"ε1": -7.9, "ε2": 6.6}, "interband_ε2": {"0.5 eV": 63, "0.75 eV": 33, "1 eV": 23, "1.25 eV": 21, "1.5 eV": 14, "2 eV": 6.1, "3 eV": 6.0, "5 eV": 2.6}, "plasmonic_quality_−ε1/ε2_at_633_nm": 1.2, "colour_CIELAB": {"L*": 84, "a*": -5, "b*": 21, "C*": 22}, "sunlight_absorbed_by_an_opaque_piece_percent": 35, "daylight_through_a_10_nm_film_percent": 54, "width_of_hyperbolic_range_eV": 0.0, "absorption_of_a_small_sphere_in_water_um2_per_um3": {"400 to 700 nm": 36, "700 to 1350 nm": 7.1}, "mean_interband_ε2_from_800_to_2500_nm": 28}, "structure": {"cell": {"a": 4.706, "c": 8.934}, "sites": [["Ba", "1a", 0, 0, 0], ["Sr", "1b", 0, 0, 0.5], ["Pd", "2d", "1/3", "2/3", 0.2724], ["In", "2d", "1/3", "2/3", 0.7312]], "relaxed_in": "r²SCAN", "starting_structure": "a calculated one from the Alexandria database"}, "ground_state": {"method": "r²SCAN", "program": "dft", "energy_above_hull_meV_per_atom": 82, "magnetic_order": "none"}, "notes_on_the_results": {"notes": ["The free electrons' plasma energy is 4.48 eV (5.2 across c and 2.6 along c). The plasmon is given for light polarised across c, where the crystal conducts best. That polarisation's ε₁ first rises through zero at 6.07 eV, but with an ε₂ of 2.2 that is too damped to count as a plasmon. With such a loss a zero counts only if its width is under a fifth of its energy, and this one's width is 2.60 eV. The lowest zero that is sharp, or has little loss, is the plasmon at 9.57 eV.", "Up to 8 eV, the mean ε₂ of the transitions between bands has a local peak of 3.3 at 6.6 eV. For light polarised across c, the ε₂ of the transitions between bands is already over 1 at 0.3 eV, the lowest energy that is looked at, so no onset is given. A clear window, in which it stays under 1 just above the plasmon, is looked for only where the plasmon lies under 5 eV.", "At 633 nm, by axis, ε is −13 + 5.6i across c and 2.6 + 8.5i along c. Depending on the polarisation, it reflects 82% across c and 35% along c, a contrast of 47 points.", "Between 0.5 and 5 eV, a small sphere of it in water absorbs with its most prominent peak at 2.48 eV, where its cross-section for each volume is 74 μm² per μm³ and ε is −3.7 + 2.6i for the polarisation that absorbs most. The sphere's plasmon needs ε₁ near −3.5 and a small ε₂.", "From 4.76 eV to 6.07 eV, ε₁ is negative for one polarisation and positive for another, and that is the widest of several such stretches. But to count as hyperbolic it has to be larger in size than ε₂ in both, and no such range is 0.05 eV wide. Within that stretch it comes nearest at 4.96 eV, where ε is −0.88 + 3.0i across c and 0.55 + 1.9i along c."]}, "run_times": {"this_property": ["r²SCAN single point with independent-particle optics (6 atoms, 405 k-points, 109 bands, k·p interpolation between the k-points): 67 s on 4 vCPUs (AMD EPYC)."]}}